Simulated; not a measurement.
{"material": "amorphous Si₀.₇Zn₀.₃O₁.₇ on 4H-SiC", "family": "amorphous insulators on GaN and silicon carbide", "design": {"channel": "4H-SiC", "host": "Si", "guest": "Zn", "share": 0.3, "nitrogen": 0}, "what": "one periodic stack of amorphous Si₀.₇Zn₀.₃O₁.₇ and 4H-SiC(0001), with two interfaces", "formula": "Zn12C120H24O80Si148", "method": "Quenched from the melt with the learned potential PET-MAD, and partly relaxed in r²SCAN with the channel's inner planes held. The barriers use this stack's line-up, HSE06 edges for the channel, and dielectric-dependent PBE0 edges for the vibrating glass. The channel is two mirrored halves, whose backs are capped with hydrogen and face each other across a gap.", "check_against_measurements": {"summary": "Barriers for holes were compared with 18 photoemission values from three groups, mostly of simple oxides on GaN. A change of insulator within one group's values was 0.63 eV off, against 1.03 eV for predicting no change, but among the metal oxides alone it was hardly better than predicting no change. Barriers for electrons failed the same check (1.6 eV off, no better than no change), and oxynitrides, the interface's own dipole and the other properties are unchecked.", "properties": {"barrier for holes": {"bar": "missed, with an error in a change of 0.63 eV, where 0.5 was allowed and predicting no change gives 1.03", "least_change_taken_as_resolved": "0.65 eV"}}, "failed": {"barrier for electrons": "an error in a change of 1.63 eV, against a bar of 0.50 and 1.60 for predicting no change"}}, "known_limit": "Against 12 measured cases on GaN and SiC, ten of this method's conduction edges were within about 0.8 eV, as often high as low. MgO's was about 3 eV too low, and that of an oxide of Al and Ti 1.5 eV too high. So a change in the barrier for electrons between insulators was no better than predicting none.", "caveats": ["By our own rule, a cell is partly crystallised if its cations' strongest Bragg peak is over half a perfect crystal's. Glassy ones have 0.15 to 0.4 of it, and some lie between.", "The hybrid's gaps of these glasses can miss those of real films by about 2 eV either way. Silica's is 9.9 eV against a measured 8.9 (Afanas'ev and Stesmans, 2000), and MgO's barriers on GaN are 2.3 eV for holes and 0.1 for electrons, against a measured 1.2 and 2.8 (Supardan and colleagues, 2019)."], "against_photoemission": "This very pair wasn't compared. In the check's SiO₂ on 4H-SiC, the insulator's conduction edge over the channel's valence edge is 0.13 eV above one group's measured value, and the barrier for holes is 0.88 eV above one group's measured value. This design may miss by another amount.", "quench_ps": 13.8, "partly_crystallised": false, "strongest_bragg_peak_of_the_cations": 0.169, "barriers_ev": {"electrons": 0.795, "holes": 3.669}, "r2scan_gap_at_one_k_point_ev": 1.662, "largest_force_left_ev_angstrom": 0.135, "structure_from_learned_potential": {"lattice_angstrom": [[9.228, 5.328, 0.0], [-9.228, 5.328, 0.0], [0.0, 0.0, 46.117]], "sites_fractional": [["Si", 0.999, 0.5019, 0.5898], ["Si", 0.1617, 0.8336, 0.5932], ["Si", 0.9953, 0.9972, 0.5938], ["Si", 0.1607, 0.3388, 0.5947], ["Si", 0.3328, 0.6735, 0.5944], ["Si", 0.3321, 0.1704, 0.596], ["Si", 0.4992, 0.5056, 0.5967], ["Si", 0.66, 0.8256, 0.5959], ["Si", 0.4992, 0.0039, 0.5949], ["Si", 0.6725, 0.3415, 0.594], ["Si", 0.8305, 0.6673, 0.5908], ["Si", 0.8335, 0.1639, 0.5932], ["C", 0.1668, 0.6695, 0.5795], ["C", 0.3311, 0.0019, 0.5812], ["C", 0.1636, 0.1701, 0.5823], ["C", 0.3311, 0.5028, 0.5821], ["C", 0.5001, 0.8371, 0.5812], ["C", 0.5016, 0.3381, 0.5824], ["C", 0.6628, 0.6656, 0.58], ["C", 0.8274, 0.9944, 0.5809], ["C", 0.6674, 0.1705, 0.5816], ["C", 0.8328, 0.5017, 0.5781], ["C", 0.998, 0.8346, 0.5792], ["C", 0.9965, 0.3329, 0.5791], ["Si", 0.1674, 0.6677, 0.539], ["Si", 0.333, 0.0004, 0.5401], ["Si", 0.1663, 0.1676, 0.5404], ["Si", 0.3331, 0.5003, 0.5403], ["Si", 0.5003, 0.8341, 0.5401], ["Si", 0.5005, 0.3346, 0.5405], ["Si", 0.6653, 0.6664, 0.5395], ["Si", 0.8316, 0.9981, 0.5398], ["Si", 0.6666, 0.1674, 0.5399], ["Si", 0.8325, 0.4996, 0.5382], ["Si", 0.9999, 0.834, 0.5389], ["Si", 0.9996, 0.3327, 0.5388], ["C", 0.1667, 0.5, 0.5261], ["C", 0.3333, 0.8333, 0.5261], ["C", 0.1667, 1.0, 0.5261], ["C", 0.3333, 0.3333, 0.5261], ["C", 0.5, 0.6667, 0.5261], ["C", 0.5, 0.1667, 0.5261], ["C", 0.6667, 0.5, 0.5261], ["C", 0.8333, 0.8333, 0.5261], ["C", 0.6667, 1.0, 0.5261], ["C", 0.8333, 0.3333, 0.5261], ["C", 0.0, 0.6667, 0.5261], ["C", 0.0, 0.1667, 0.5261], ["Si", 0.1667, 0.5, 0.485], ["Si", 0.3333, 0.8333, 0.485], ["Si", 0.1667, 1.0, 0.485], ["Si", 0.3333, 0.3333, 0.485], ["Si", 0.5, 0.6667, 0.485], ["Si", 0.5, 0.1667, 0.485], ["Si", 0.6667, 0.5, 0.485], ["Si", 0.8333, 0.8333, 0.485], ["Si", 0.6667, 1.0, 0.485], ["Si", 0.8333, 0.3333, 0.485], ["Si", 0.0, 0.6667, 0.485], ["Si", 0.0, 0.1667, 0.485], ["C", 0.1667, 0.6667, 0.4714], ["C", 0.3333, 0.0, 0.4714], ["C", 0.1667, 0.1667, 0.4714], ["C", 0.3333, 0.5, 0.4714], ["C", 0.5, 0.8333, 0.4714], ["C", 0.5, 0.3333, 0.4714], ["C", 0.6667, 0.6667, 0.4714], ["C", 0.8333, 0.0, 0.4714], ["C", 0.6667, 0.1667, 0.4714], ["C", 0.8333, 0.5, 0.4714], ["C", 0.0, 0.8333, 0.4714], ["C", 0.0, 0.3333, 0.4714], ["Si", 0.1667, 0.6667, 0.4304], ["Si", 0.3333, 0.0, 0.4304], ["Si", 0.1667, 0.1667, 0.4304], ["Si", 0.3333, 0.5, 0.4304], ["Si", 0.5, 0.8333, 0.4304], ["Si", 0.5, 0.3333, 0.4304], ["Si", 0.6667, 0.6667, 0.4304], ["Si", 0.8333, 0.0, 0.4304], ["Si", 0.6667, 0.1667, 0.4304], ["Si", 0.8333, 0.5, 0.4304], ["Si", 0.0, 0.8333, 0.4304], ["Si", 0.0, 0.3333, 0.4304], ["C", 1.0, 0.5, 0.4169], ["C", 0.1667, 0.8333, 0.4169], ["C", 0.0, 0.0, 0.4169], ["C", 0.1667, 0.3333, 0.4169], ["C", 0.3333, 0.6667, 0.4169], ["C", 0.3333, 0.1667, 0.4169], ["C", 0.5, 0.5, 0.4169], ["C", 0.6667, 0.8333, 0.4169], ["C", 0.5, 1.0, 0.4169], ["C", 0.6667, 0.3333, 0.4169], ["C", 0.8333, 0.6667, 0.4169], ["C", 0.8333, 0.1667, 0.4169], ["Si", 1.0, 0.5, 0.3758], ["Si", 0.1667, 0.8333, 0.3758], ["Si", 0.0, 0.0, 0.3758], ["Si", 0.1667, 0.3333, 0.3758], ["Si", 0.3333, 0.6667, 0.3758], ["Si", 0.3333, 0.1667, 0.3758], ["Si", 0.5, 0.5, 0.3758], ["Si", 0.6667, 0.8333, 0.3758], ["Si", 0.5, 1.0, 0.3758], ["Si", 0.6667, 0.3333, 0.3758], ["Si", 0.8333, 0.6667, 0.3758], ["Si", 0.8333, 0.1667, 0.3758], ["C", 0.1667, 0.6667, 0.3622], ["C", 0.3333, 0.0, 0.3622], ["C", 0.1667, 0.1667, 0.3622], ["C", 0.3333, 0.5, 0.3622], ["C", 0.5, 0.8333, 0.3622], ["C", 0.5, 0.3333, 0.3622], ["C", 0.6667, 0.6667, 0.3622], ["C", 0.8333, 0.0, 0.3622], ["C", 0.6667, 0.1667, 0.3622], ["C", 0.8333, 0.5, 0.3622], ["C", 0.0, 0.8333, 0.3622], ["C", 0.0, 0.3333, 0.3622], ["H", 0.1667, 0.6667, 0.339], ["H", 0.3333, 0.0, 0.339], ["H", 0.1667, 0.1667, 0.339], ["H", 0.3333, 0.5, 0.339], ["H", 0.5, 0.8333, 0.339], ["H", 0.5, 0.3333, 0.339], ["H", 0.6667, 0.6667, 0.339], ["H", 0.8333, 0.0, 0.339], ["H", 0.6667, 0.1667, 0.339], ["H", 0.8333, 0.5, 0.339], ["H", 0.0, 0.8333, 0.339], ["H", 0.0, 0.3333, 0.339], ["Si", 0.0013, 0.4992, 0.9993], ["Si", 0.1723, 0.8368, 0.9986], ["Si", 0.0024, 0.0044, 0.9997], ["Si", 0.1669, 0.3372, 0.0016], ["Si", 0.3385, 0.6708, 0.9985], ["Si", 0.3284, 0.1711, 0.9975], ["Si", 0.5028, 0.5051, 0.0001], ["Si", 0.669, 0.8362, 0.0008], ["Si", 0.5048, 0.0072, 0.9996], ["Si", 0.6706, 0.3362, 0.0002], ["Si", 0.8326, 0.6694, 0.9994], ["Si", 0.8337, 0.1693, 0.0009], ["C", 0.1712, 0.6694, 0.0125], ["C", 0.336, 0.0067, 0.0118], ["C", 0.1674, 0.1696, 0.0145], ["C", 0.3353, 0.5042, 0.0136], ["C", 0.5013, 0.838, 0.0132], ["C", 0.4995, 0.3351, 0.0116], ["C", 0.6675, 0.6694, 0.0145], ["C", 0.8351, 0.002, 0.0133], ["C", 0.6681, 0.1696, 0.015], ["C", 0.835, 0.5028, 0.0137], ["C", 0.0039, 0.8373, 0.0126], ["C", 0.0001, 0.3342, 0.0143], ["Si", 0.1677, 0.6672, 0.0539], ["Si", 0.3336, 0.0015, 0.0537], ["Si", 0.167, 0.1667, 0.0548], ["Si", 0.3337, 0.5012, 0.0545], ["Si", 0.4997, 0.834, 0.0543], ["Si", 0.4995, 0.3334, 0.0538], ["Si", 0.6669, 0.6669, 0.0548], ["Si", 0.8337, 0.0001, 0.0545], ["Si", 0.6669, 0.1671, 0.055], ["Si", 0.8337, 0.5005, 0.0543], ["Si", 0.0009, 0.834, 0.0539], ["Si", 0.9997, 0.3335, 0.0548], ["C", 0.1667, 0.5, 0.0681], ["C", 0.3333, 0.8333, 0.0681], ["C", 0.1667, 1.0, 0.0681], ["C", 0.3333, 0.3333, 0.0681], ["C", 0.5, 0.6667, 0.0681], ["C", 0.5, 0.1667, 0.0681], ["C", 0.6667, 0.5, 0.0681], ["C", 0.8333, 0.8333, 0.0681], ["C", 0.6667, 1.0, 0.0681], ["C", 0.8333, 0.3333, 0.0681], ["C", 0.0, 0.6667, 0.0681], ["C", 0.0, 0.1667, 0.0681], ["Si", 0.1667, 0.5, 0.1092], ["Si", 0.3333, 0.8333, 0.1092], ["Si", 0.1667, 1.0, 0.1092], ["Si", 0.3333, 0.3333, 0.1092], ["Si", 0.5, 0.6667, 0.1092], ["Si", 0.5, 0.1667, 0.1092], ["Si", 0.6667, 0.5, 0.1092], ["Si", 0.8333, 0.8333, 0.1092], ["Si", 0.6667, 1.0, 0.1092], ["Si", 0.8333, 0.3333, 0.1092], ["Si", 0.0, 0.6667, 0.1092], ["Si", 0.0, 0.1667, 0.1092], ["C", 0.1667, 0.6667, 0.1229], ["C", 0.3333, 0.0, 0.1229], ["C", 0.1667, 0.1667, 0.1229], ["C", 0.3333, 0.5, 0.1229], ["C", 0.5, 0.8333, 0.1229], ["C", 0.5, 0.3333, 0.1229], ["C", 0.6667, 0.6667, 0.1229], ["C", 0.8333, 0.0, 0.1229], ["C", 0.6667, 0.1667, 0.1229], ["C", 0.8333, 0.5, 0.1229], ["C", 0.0, 0.8333, 0.1229], ["C", 0.0, 0.3333, 0.1229], ["Si", 0.1667, 0.6667, 0.1638], ["Si", 0.3333, 0.0, 0.1638], ["Si", 0.1667, 0.1667, 0.1638], ["Si", 0.3333, 0.5, 0.1638], ["Si", 0.5, 0.8333, 0.1638], ["Si", 0.5, 0.3333, 0.1638], ["Si", 0.6667, 0.6667, 0.1638], ["Si", 0.8333, 0.0, 0.1638], ["Si", 0.6667, 0.1667, 0.1638], ["Si", 0.8333, 0.5, 0.1638], ["Si", 0.0, 0.8333, 0.1638], ["Si", 0.0, 0.3333, 0.1638], ["C", 1.0, 0.5, 0.1773], ["C", 0.1667, 0.8333, 0.1773], ["C", 0.0, 0.0, 0.1773], ["C", 0.1667, 0.3333, 0.1773], ["C", 0.3333, 0.6667, 0.1773], ["C", 0.3333, 0.1667, 0.1773], ["C", 0.5, 0.5, 0.1773], ["C", 0.6667, 0.8333, 0.1773], ["C", 0.5, 1.0, 0.1773], ["C", 0.6667, 0.3333, 0.1773], ["C", 0.8333, 0.6667, 0.1773], ["C", 0.8333, 0.1667, 0.1773], ["Si", 1.0, 0.5, 0.2184], ["Si", 0.1667, 0.8333, 0.2184], ["Si", 0.0, 0.0, 0.2184], ["Si", 0.1667, 0.3333, 0.2184], ["Si", 0.3333, 0.6667, 0.2184], ["Si", 0.3333, 0.1667, 0.2184], ["Si", 0.5, 0.5, 0.2184], ["Si", 0.6667, 0.8333, 0.2184], ["Si", 0.5, 1.0, 0.2184], ["Si", 0.6667, 0.3333, 0.2184], ["Si", 0.8333, 0.6667, 0.2184], ["Si", 0.8333, 0.1667, 0.2184], ["C", 0.1667, 0.6667, 0.2321], ["C", 0.3333, 0.0, 0.2321], ["C", 0.1667, 0.1667, 0.2321], ["C", 0.3333, 0.5, 0.2321], ["C", 0.5, 0.8333, 0.2321], ["C", 0.5, 0.3333, 0.2321], ["C", 0.6667, 0.6667, 0.2321], ["C", 0.8333, 0.0, 0.2321], ["C", 0.6667, 0.1667, 0.2321], ["C", 0.8333, 0.5, 0.2321], ["C", 0.0, 0.8333, 0.2321], ["C", 0.0, 0.3333, 0.2321], ["H", 0.1667, 0.6667, 0.2553], ["H", 0.3333, 0.0, 0.2553], ["H", 0.1667, 0.1667, 0.2553], ["H", 0.3333, 0.5, 0.2553], ["H", 0.5, 0.8333, 0.2553], ["H", 0.5, 0.3333, 0.2553], ["H", 0.6667, 0.6667, 0.2553], ["H", 0.8333, 0.0, 0.2553], ["H", 0.6667, 0.1667, 0.2553], ["H", 0.8333, 0.5, 0.2553], ["H", 0.0, 0.8333, 0.2553], ["H", 0.0, 0.3333, 0.2553], ["O", 0.8304, 0.6477, 0.6259], ["O", 0.1487, 0.5129, 0.6931], ["O", 0.4364, 0.2255, 0.8777], ["O", 0.3832, 0.3604, 0.7734], ["O", 0.56, 0.8172, 0.6779], ["O", 0.2702, 0.4102, 0.7264], ["O", 0.304, 0.5032, 0.8079], ["O", 0.0033, 0.4932, 0.9648], ["O", 0.0636, 0.7109, 0.914], ["Zn", 0.9017, 0.1557, 0.7784], ["Si", 0.8299, 0.1711, 0.8474], ["O", 0.9857, 0.9765, 0.6286], ["Zn", 0.4999, 0.1873, 0.6489], ["O", 0.1643, 0.3278, 0.9661], ["O", 0.7066, 0.3701, 0.6311], ["Si", 0.107, 0.0409, 0.8179], ["O", 0.2954, 0.1759, 0.9615], ["Si", 0.6408, 0.645, 0.8924], ["Si", 0.7031, 0.9151, 0.6976], ["O", 0.5262, 0.0293, 0.9637], ["O", 0.0565, 0.1717, 0.669], ["O", 0.6616, 0.0306, 0.7652], ["Si", 0.8571, 0.8953, 0.7471], ["Zn", 0.1825, 0.5427, 0.6529], ["Si", 0.9345, 0.6675, 0.7427], ["O", 0.3751, 0.2309, 0.724], ["O", 0.9555, 0.6268, 0.6685], ["O", 0.3044, 0.9038, 0.7454], ["O", 0.2327, 0.2955, 0.8682], ["Si", 0.3909, 0.3764, 0.739], ["O", 0.8229, 0.7126, 0.8273], ["Si", 0.2471, 0.7359, 0.7499], ["O", 0.6948, 0.1843, 0.9176], ["O", 0.0769, 0.9205, 0.676], ["Si", 0.8696, 0.8335, 0.853], ["O", 0.9398, 0.5527, 0.8689], ["O", 0.8139, 0.1658, 0.9657], ["O", 0.3416, 0.6831, 0.7301], ["Si", 0.7082, 0.1399, 0.7385], ["O", 0.9875, 0.8235, 0.8737], ["O", 0.8099, 0.564, 0.7199], ["O", 0.3953, 0.5649, 0.6778], ["Si", 0.8598, 0.5265, 0.641], ["O", 0.5465, 0.5115, 0.729], ["O", 0.8051, 0.0915, 0.8157], ["Si", 0.3025, 0.552, 0.7072], ["O", 0.5053, 0.5264, 0.9646], ["O", 0.4997, 0.5244, 0.6319], ["O", 0.6606, 0.1031, 0.8585], ["Si", 0.9817, 0.2511, 0.6515], ["O", 0.8729, 0.2747, 0.7447], ["Si", 0.5218, 0.6759, 0.9516], ["O", 0.6077, 0.2133, 0.7346], ["O", 0.4222, 0.3565, 0.8286], ["Zn", 0.2757, 0.9499, 0.7087], ["O", 0.0152, 0.0333, 0.9641], ["Zn", 0.4902, 0.9069, 0.8622], ["Zn", 0.6114, 0.9401, 0.8011], ["Si", 0.313, 0.3557, 0.8044], ["O", 0.1734, 0.6059, 0.8392], ["O", 0.2391, 0.805, 0.6782], ["O", 0.8279, 0.6709, 0.9649], ["O", 0.4467, 0.0933, 0.6868], ["Zn", 0.4253, 0.865, 0.6583], ["O", 0.9335, 0.1583, 0.8726], ["Si", 0.0373, 0.4843, 0.8587], ["O", 0.9227, 0.3447, 0.8394], ["O", 0.9896, 0.5078, 0.6256], ["O", 0.7036, 0.0612, 0.7075], ["O", 0.239, 0.0443, 0.8341], ["Si", 0.9905, 0.0002, 0.6632], ["O", 0.2552, 0.6963, 0.7838], ["Si", 0.4032, 0.3453, 0.8636], ["O", 0.6396, 0.7921, 0.6307], ["Zn", 0.9705, 0.3747, 0.711], ["O", 0.7806, 0.8146, 0.7782], ["O", 0.6703, 0.3145, 0.9649], ["O", 0.3387, 0.1779, 0.6305], ["O", 0.4515, 0.7959, 0.8254], ["O", 0.6564, 0.8209, 0.9654], ["Si", 0.2959, 0.6493, 0.8141], ["O", 0.0979, 0.4265, 0.8852], ["Si", 0.0921, 0.2692, 0.8872], ["O", 0.1529, 0.2045, 0.8052], ["Si", 0.6781, 0.1753, 0.9516], ["O", 0.3727, 0.6773, 0.9621], ["O", 0.834, 0.9356, 0.6771], ["Si", 0.8838, 0.7646, 0.7949], ["O", 0.604, 0.3709, 0.6893], ["Zn", 0.2685, 0.851, 0.9275], ["O", 0.5067, 0.0189, 0.6302], ["O", 0.1795, 0.8334, 0.9634], ["Si", 0.0979, 0.7896, 0.6621], ["Si", 0.9406, 0.6714, 0.8907], ["O", 0.3306, 0.6884, 0.6297], ["O", 0.1409, 0.8195, 0.6282], ["Si", 0.6616, 0.533, 0.7038], ["Zn", 0.9763, 0.6427, 0.9512], ["O", 0.0742, 0.6461, 0.7388], ["O", 0.5561, 0.6828, 0.9171], ["O", 0.8548, 0.1569, 0.6281], ["O", 0.9142, 0.3242, 0.6711], ["O", 0.7163, 0.8336, 0.7259], ["Zn", 0.2821, 0.0124, 0.87], ["O", 0.5149, 0.5054, 0.8759], ["O", 0.3718, 0.9279, 0.8913], ["O", 0.0459, 0.9084, 0.7943], ["O", 0.1161, 0.2026, 0.9171], ["O", 0.9604, 0.829, 0.7359], ["Si", 0.512, 0.226, 0.7095], ["Si", 0.5518, 0.6603, 0.6573], ["O", 0.1299, 0.3566, 0.6301], ["O", 0.9621, 0.9899, 0.8381], ["O", 0.6689, 0.6366, 0.6775], ["O", 0.9535, 0.0653, 0.7498], ["Zn", 0.5842, 0.1903, 0.8891], ["Si", 0.1485, 0.1835, 0.951], ["O", 0.8837, 0.6346, 0.7766], ["O", 0.7718, 0.6136, 0.9008], ["O", 0.7206, 0.79, 0.8708]]}, "structure_after_r2scan": {"lattice_angstrom": [[9.228, 5.328, 0.0], [-9.228, 5.328, 0.0], [0.0, 0.0, 46.117]], "sites_fractional": [["Si", 0.9987, 0.4981, 0.5899], ["Si", 0.1621, 0.8302, 0.5933], ["Si", 0.9955, 0.9939, 0.5937], ["Si", 0.1601, 0.3341, 0.5949], ["Si", 0.331, 0.6672, 0.5946], ["Si", 0.3323, 0.1664, 0.5964], ["Si", 0.4992, 0.5, 0.5962], ["Si", 0.6592, 0.8204, 0.5962], ["Si", 0.4991, 0.0, 0.5952], ["Si", 0.6721, 0.338, 0.5944], ["Si", 0.8312, 0.6648, 0.591], ["Si", 0.833, 0.1599, 0.5934], ["C", 0.1663, 0.666, 0.5797], ["C", 0.3312, 0.9986, 0.5814], ["C", 0.1638, 0.1667, 0.5825], ["C", 0.3308, 0.4984, 0.5822], ["C", 0.4991, 0.8327, 0.5818], ["C", 0.5011, 0.3337, 0.5824], ["C", 0.6633, 0.6622, 0.58], ["C", 0.8268, 0.9908, 0.581], ["C", 0.6673, 0.1672, 0.582], ["C", 0.8326, 0.4987, 0.5783], ["C", 0.9986, 0.8318, 0.5793], ["C", 0.9963, 0.3296, 0.5793], ["Si", 0.1674, 0.6671, 0.5391], ["Si", 0.3329, 0.9998, 0.5402], ["Si", 0.1664, 0.167, 0.5404], ["Si", 0.3329, 0.4995, 0.5403], ["Si", 0.5, 0.8334, 0.5403], ["Si", 0.5005, 0.3337, 0.5405], ["Si", 0.6656, 0.666, 0.5395], ["Si", 0.8313, 0.9973, 0.5399], ["Si", 0.6666, 0.1669, 0.5401], ["Si", 0.8324, 0.4992, 0.5383], ["Si", 0.9999, 0.8334, 0.539], ["Si", 0.9994, 0.3322, 0.5389], ["C", 0.1667, 0.5, 0.5261], ["C", 0.3333, 0.8333, 0.5261], ["C", 0.1667, 1.0, 0.5261], ["C", 0.3333, 0.3333, 0.5261], ["C", 0.5, 0.6667, 0.5261], ["C", 0.5, 0.1667, 0.5261], ["C", 0.6667, 0.5, 0.5261], ["C", 0.8333, 0.8333, 0.5261], ["C", 0.6667, 1.0, 0.5261], ["C", 0.8333, 0.3333, 0.5261], ["C", 0.0, 0.6667, 0.5261], ["C", 0.0, 0.1667, 0.5261], ["Si", 0.1667, 0.5, 0.485], ["Si", 0.3333, 0.8333, 0.485], ["Si", 0.1667, 1.0, 0.485], ["Si", 0.3333, 0.3333, 0.485], ["Si", 0.5, 0.6667, 0.485], ["Si", 0.5, 0.1667, 0.485], ["Si", 0.6667, 0.5, 0.485], ["Si", 0.8333, 0.8333, 0.485], ["Si", 0.6667, 1.0, 0.485], ["Si", 0.8333, 0.3333, 0.485], ["Si", 0.0, 0.6667, 0.485], ["Si", 0.0, 0.1667, 0.485], ["C", 0.1667, 0.6667, 0.4714], ["C", 0.3333, 0.0, 0.4714], ["C", 0.1667, 0.1667, 0.4714], ["C", 0.3333, 0.5, 0.4714], ["C", 0.5, 0.8333, 0.4714], ["C", 0.5, 0.3333, 0.4714], ["C", 0.6667, 0.6667, 0.4714], ["C", 0.8333, 0.0, 0.4714], ["C", 0.6667, 0.1667, 0.4714], ["C", 0.8333, 0.5, 0.4714], ["C", 0.0, 0.8333, 0.4714], ["C", 0.0, 0.3333, 0.4714], ["Si", 0.1667, 0.6667, 0.4304], ["Si", 0.3333, 0.0, 0.4304], ["Si", 0.1667, 0.1667, 0.4304], ["Si", 0.3333, 0.5, 0.4304], ["Si", 0.5, 0.8333, 0.4304], ["Si", 0.5, 0.3333, 0.4304], ["Si", 0.6667, 0.6667, 0.4304], ["Si", 0.8333, 0.0, 0.4304], ["Si", 0.6667, 0.1667, 0.4304], ["Si", 0.8333, 0.5, 0.4304], ["Si", 0.0, 0.8333, 0.4304], ["Si", 0.0, 0.3333, 0.4304], ["C", 1.0, 0.5, 0.4169], ["C", 0.1667, 0.8333, 0.4169], ["C", 0.0, 0.0, 0.4169], ["C", 0.1667, 0.3333, 0.4169], ["C", 0.3333, 0.6667, 0.4169], ["C", 0.3333, 0.1667, 0.4169], ["C", 0.5, 0.5, 0.4169], ["C", 0.6667, 0.8333, 0.4169], ["C", 0.5, 1.0, 0.4169], ["C", 0.6667, 0.3333, 0.4169], ["C", 0.8333, 0.6667, 0.4169], ["C", 0.8333, 0.1667, 0.4169], ["Si", 1.0, 0.5, 0.3758], ["Si", 0.1667, 0.8333, 0.3758], ["Si", 0.0, 0.0, 0.3758], ["Si", 0.1667, 0.3333, 0.3758], ["Si", 0.3333, 0.6667, 0.3758], ["Si", 0.3333, 0.1667, 0.3758], ["Si", 0.5, 0.5, 0.3758], ["Si", 0.6667, 0.8333, 0.3758], ["Si", 0.5, 1.0, 0.3758], ["Si", 0.6667, 0.3333, 0.3758], ["Si", 0.8333, 0.6667, 0.3758], ["Si", 0.8333, 0.1667, 0.3758], ["C", 0.1667, 0.6667, 0.3622], ["C", 0.3333, 0.0, 0.3622], ["C", 0.1667, 0.1667, 0.3622], ["C", 0.3333, 0.5, 0.3622], ["C", 0.5, 0.8333, 0.3622], ["C", 0.5, 0.3333, 0.3622], ["C", 0.6667, 0.6667, 0.3622], ["C", 0.8333, 0.0, 0.3622], ["C", 0.6667, 0.1667, 0.3622], ["C", 0.8333, 0.5, 0.3622], ["C", 0.0, 0.8333, 0.3622], ["C", 0.0, 0.3333, 0.3622], ["H", 0.1667, 0.6667, 0.339], ["H", 0.3333, 0.0, 0.339], ["H", 0.1667, 0.1667, 0.339], ["H", 0.3333, 0.5, 0.339], ["H", 0.5, 0.8333, 0.339], ["H", 0.5, 0.3333, 0.339], ["H", 0.6667, 0.6667, 0.339], ["H", 0.8333, 0.0, 0.339], ["H", 0.6667, 0.1667, 0.339], ["H", 0.8333, 0.5, 0.339], ["H", 0.0, 0.8333, 0.339], ["H", 0.0, 0.3333, 0.339], ["Si", 0.0014, 0.4979, 0.9997], ["Si", 0.172, 0.8348, 0.999], ["Si", 0.0019, 0.0014, 0.0005], ["Si", 0.1657, 0.3339, 0.0014], ["Si", 0.3376, 0.6695, 0.9985], ["Si", 0.3292, 0.1688, 0.9985], ["Si", 0.5019, 0.503, 0.0004], ["Si", 0.6684, 0.8338, 0.0007], ["Si", 0.505, 0.0055, 0.9999], ["Si", 0.6702, 0.3341, 0.0003], ["Si", 0.8321, 0.6674, 0.9998], ["Si", 0.8339, 0.1675, 0.0014], ["C", 0.1712, 0.6679, 0.0128], ["C", 0.3362, 0.0044, 0.012], ["C", 0.1673, 0.1679, 0.0148], ["C", 0.334, 0.5024, 0.0131], ["C", 0.5011, 0.836, 0.013], ["C", 0.5001, 0.3341, 0.0118], ["C", 0.667, 0.6678, 0.0145], ["C", 0.8344, 0.9996, 0.0134], ["C", 0.668, 0.168, 0.0152], ["C", 0.8345, 0.501, 0.0137], ["C", 0.0036, 0.8349, 0.0128], ["C", 0.0005, 0.3328, 0.0144], ["Si", 0.1679, 0.6668, 0.054], ["Si", 0.3337, 0.0011, 0.0539], ["Si", 0.1668, 0.1665, 0.0549], ["Si", 0.3332, 0.5009, 0.0544], ["Si", 0.4996, 0.8336, 0.0543], ["Si", 0.4998, 0.3333, 0.0539], ["Si", 0.6669, 0.6667, 0.0548], ["Si", 0.8334, 0.9996, 0.0546], ["Si", 0.6668, 0.1669, 0.0551], ["Si", 0.8335, 0.5, 0.0543], ["Si", 0.0009, 0.8335, 0.0541], ["Si", 0.9998, 0.3332, 0.0548], ["C", 0.1667, 0.5, 0.0681], ["C", 0.3333, 0.8333, 0.0681], ["C", 0.1667, 1.0, 0.0681], ["C", 0.3333, 0.3333, 0.0681], ["C", 0.5, 0.6667, 0.0681], ["C", 0.5, 0.1667, 0.0681], ["C", 0.6667, 0.5, 0.0681], ["C", 0.8333, 0.8333, 0.0681], ["C", 0.6667, 1.0, 0.0681], ["C", 0.8333, 0.3333, 0.0681], ["C", 0.0, 0.6667, 0.0681], ["C", 0.0, 0.1667, 0.0681], ["Si", 0.1667, 0.5, 0.1092], ["Si", 0.3333, 0.8333, 0.1092], ["Si", 0.1667, 1.0, 0.1092], ["Si", 0.3333, 0.3333, 0.1092], ["Si", 0.5, 0.6667, 0.1092], ["Si", 0.5, 0.1667, 0.1092], ["Si", 0.6667, 0.5, 0.1092], ["Si", 0.8333, 0.8333, 0.1092], ["Si", 0.6667, 1.0, 0.1092], ["Si", 0.8333, 0.3333, 0.1092], ["Si", 0.0, 0.6667, 0.1092], ["Si", 0.0, 0.1667, 0.1092], ["C", 0.1667, 0.6667, 0.1229], ["C", 0.3333, 0.0, 0.1229], ["C", 0.1667, 0.1667, 0.1229], ["C", 0.3333, 0.5, 0.1229], ["C", 0.5, 0.8333, 0.1229], ["C", 0.5, 0.3333, 0.1229], ["C", 0.6667, 0.6667, 0.1229], ["C", 0.8333, 0.0, 0.1229], ["C", 0.6667, 0.1667, 0.1229], ["C", 0.8333, 0.5, 0.1229], ["C", 0.0, 0.8333, 0.1229], ["C", 0.0, 0.3333, 0.1229], ["Si", 0.1667, 0.6667, 0.1638], ["Si", 0.3333, 0.0, 0.1638], ["Si", 0.1667, 0.1667, 0.1638], ["Si", 0.3333, 0.5, 0.1638], ["Si", 0.5, 0.8333, 0.1638], ["Si", 0.5, 0.3333, 0.1638], ["Si", 0.6667, 0.6667, 0.1638], ["Si", 0.8333, 0.0, 0.1638], ["Si", 0.6667, 0.1667, 0.1638], ["Si", 0.8333, 0.5, 0.1638], ["Si", 0.0, 0.8333, 0.1638], ["Si", 0.0, 0.3333, 0.1638], ["C", 1.0, 0.5, 0.1773], ["C", 0.1667, 0.8333, 0.1773], ["C", 0.0, 0.0, 0.1773], ["C", 0.1667, 0.3333, 0.1773], ["C", 0.3333, 0.6667, 0.1773], ["C", 0.3333, 0.1667, 0.1773], ["C", 0.5, 0.5, 0.1773], ["C", 0.6667, 0.8333, 0.1773], ["C", 0.5, 1.0, 0.1773], ["C", 0.6667, 0.3333, 0.1773], ["C", 0.8333, 0.6667, 0.1773], ["C", 0.8333, 0.1667, 0.1773], ["Si", 1.0, 0.5, 0.2184], ["Si", 0.1667, 0.8333, 0.2184], ["Si", 0.0, 0.0, 0.2184], ["Si", 0.1667, 0.3333, 0.2184], ["Si", 0.3333, 0.6667, 0.2184], ["Si", 0.3333, 0.1667, 0.2184], ["Si", 0.5, 0.5, 0.2184], ["Si", 0.6667, 0.8333, 0.2184], ["Si", 0.5, 1.0, 0.2184], ["Si", 0.6667, 0.3333, 0.2184], ["Si", 0.8333, 0.6667, 0.2184], ["Si", 0.8333, 0.1667, 0.2184], ["C", 0.1667, 0.6667, 0.2321], ["C", 0.3333, 0.0, 0.2321], ["C", 0.1667, 0.1667, 0.2321], ["C", 0.3333, 0.5, 0.2321], ["C", 0.5, 0.8333, 0.2321], ["C", 0.5, 0.3333, 0.2321], ["C", 0.6667, 0.6667, 0.2321], ["C", 0.8333, 0.0, 0.2321], ["C", 0.6667, 0.1667, 0.2321], ["C", 0.8333, 0.5, 0.2321], ["C", 0.0, 0.8333, 0.2321], ["C", 0.0, 0.3333, 0.2321], ["H", 0.1667, 0.6667, 0.2553], ["H", 0.3333, 0.0, 0.2553], ["H", 0.1667, 0.1667, 0.2553], ["H", 0.3333, 0.5, 0.2553], ["H", 0.5, 0.8333, 0.2553], ["H", 0.5, 0.3333, 0.2553], ["H", 0.6667, 0.6667, 0.2553], ["H", 0.8333, 0.0, 0.2553], ["H", 0.6667, 0.1667, 0.2553], ["H", 0.8333, 0.5, 0.2553], ["H", 0.0, 0.8333, 0.2553], ["H", 0.0, 0.3333, 0.2553], ["O", 0.8337, 0.6468, 0.6262], ["O", 0.1516, 0.4893, 0.6935], ["O", 0.4274, 0.1844, 0.8797], ["O", 0.3932, 0.3596, 0.7755], ["O", 0.5584, 0.7953, 0.6791], ["O", 0.2738, 0.3859, 0.7266], ["O", 0.2968, 0.4638, 0.8145], ["O", 0.0066, 0.4952, 0.9652], ["O", 0.0708, 0.6842, 0.9145], ["Zn", 0.8981, 0.1197, 0.7793], ["Si", 0.8281, 0.1348, 0.8485], ["O", 0.9856, 0.9714, 0.6285], ["Zn", 0.494, 0.1738, 0.6504], ["O", 0.1615, 0.3187, 0.9659], ["O", 0.7074, 0.3676, 0.6317], ["Si", 0.1162, 0.004, 0.8189], ["O", 0.2979, 0.1715, 0.9626], ["Si", 0.6433, 0.6172, 0.8936], ["Si", 0.7041, 0.8929, 0.6981], ["O", 0.5277, 0.026, 0.9639], ["O", 0.0534, 0.1606, 0.6696], ["O", 0.661, 0.0071, 0.767], ["Si", 0.8649, 0.8682, 0.7469], ["Zn", 0.1682, 0.5355, 0.6536], ["Si", 0.9374, 0.6381, 0.742], ["O", 0.3829, 0.2124, 0.7284], ["O", 0.9593, 0.6209, 0.6685], ["O", 0.3095, 0.8685, 0.7492], ["O", 0.2345, 0.2644, 0.8682], ["Si", 0.3975, 0.361, 0.741], ["O", 0.8272, 0.6788, 0.8267], ["Si", 0.2469, 0.698, 0.7513], ["O", 0.701, 0.1789, 0.918], ["O", 0.077, 0.9117, 0.6757], ["Si", 0.8729, 0.7981, 0.8526], ["O", 0.9307, 0.5131, 0.8712], ["O", 0.8154, 0.1638, 0.9663], ["O", 0.345, 0.6556, 0.7303], ["Si", 0.7097, 0.1159, 0.74], ["O", 0.9893, 0.7874, 0.8737], ["O", 0.8106, 0.5372, 0.7193], ["O", 0.4012, 0.5424, 0.6782], ["Si", 0.8601, 0.5239, 0.6409], ["O", 0.5521, 0.4951, 0.7298], ["O", 0.8038, 0.055, 0.8168], ["Si", 0.3056, 0.5257, 0.7068], ["O", 0.5011, 0.5236, 0.9648], ["O", 0.5032, 0.5123, 0.6316], ["O", 0.6585, 0.0607, 0.8598], ["Si", 0.9811, 0.2409, 0.6515], ["O", 0.877, 0.2468, 0.7457], ["Si", 0.5226, 0.672, 0.9507], ["O", 0.6129, 0.1928, 0.7356], ["O", 0.4314, 0.3253, 0.8304], ["Zn", 0.3086, 0.9099, 0.711], ["O", 0.0157, 0.0259, 0.9649], ["Zn", 0.487, 0.865, 0.8643], ["Zn", 0.6054, 0.9125, 0.8028], ["Si", 0.3194, 0.3266, 0.807], ["O", 0.1622, 0.5768, 0.8397], ["O", 0.2413, 0.7885, 0.6774], ["O", 0.827, 0.6691, 0.9651], ["O", 0.4462, 0.0738, 0.6888], ["Zn", 0.4336, 0.8466, 0.6558], ["O", 0.9357, 0.1253, 0.873], ["Si", 0.0299, 0.4499, 0.8592], ["O", 0.9156, 0.3085, 0.8404], ["O", 0.9888, 0.502, 0.6259], ["O", 0.7006, 0.0351, 0.7092], ["O", 0.242, 0.0006, 0.8362], ["Si", 0.9913, 0.9904, 0.663], ["O", 0.2493, 0.6452, 0.7843], ["Si", 0.405, 0.3107, 0.8655], ["O", 0.6338, 0.78, 0.6311], ["Zn", 0.9736, 0.3471, 0.7117], ["O", 0.7896, 0.7848, 0.7777], ["O", 0.6704, 0.3103, 0.965], ["O", 0.3388, 0.1713, 0.6311], ["O", 0.4442, 0.7621, 0.8263], ["O", 0.6542, 0.8164, 0.965], ["Si", 0.2893, 0.6118, 0.8161], ["O", 0.0986, 0.3963, 0.8847], ["Si", 0.0944, 0.2404, 0.887], ["O", 0.1679, 0.1685, 0.8061], ["Si", 0.6799, 0.1718, 0.9519], ["O", 0.3722, 0.6805, 0.9602], ["O", 0.8331, 0.9211, 0.6765], ["Si", 0.8903, 0.7322, 0.7946], ["O", 0.5976, 0.3473, 0.6903], ["Zn", 0.2803, 0.8007, 0.9323], ["O", 0.5066, 0.0115, 0.6309], ["O", 0.18, 0.8286, 0.9637], ["Si", 0.102, 0.7848, 0.6622], ["Si", 0.942, 0.6393, 0.8923], ["O", 0.3254, 0.6731, 0.6302], ["O", 0.1454, 0.8154, 0.6285], ["Si", 0.6625, 0.5123, 0.7038], ["Zn", 0.979, 0.6466, 0.9522], ["O", 0.0769, 0.6154, 0.7387], ["O", 0.5603, 0.669, 0.9164], ["O", 0.853, 0.1503, 0.6283], ["O", 0.9143, 0.3121, 0.6721], ["O", 0.7242, 0.8116, 0.7257], ["Zn", 0.2745, 0.965, 0.8731], ["O", 0.516, 0.4691, 0.8792], ["O", 0.3763, 0.8896, 0.894], ["O", 0.0538, 0.8732, 0.7948], ["O", 0.1212, 0.1833, 0.9175], ["O", 0.9665, 0.8007, 0.7356], ["Si", 0.5124, 0.2058, 0.7116], ["Si", 0.5535, 0.642, 0.6573], ["O", 0.1285, 0.3481, 0.6306], ["O", 0.9685, 0.9559, 0.8382], ["O", 0.672, 0.6168, 0.6775], ["O", 0.9596, 0.0377, 0.7509], ["Zn", 0.5758, 0.1479, 0.8895], ["Si", 0.1505, 0.1741, 0.9519], ["O", 0.8876, 0.6022, 0.7758], ["O", 0.776, 0.5907, 0.9033], ["O", 0.7221, 0.7537, 0.8699]]}, "definitions": "The barrier for holes is the channel's valence edge less the insulator's, and that for electrons is the insulator's conduction edge less the channel's. By our own rule, the glass's valence edge passes over one filled level for every 20 anions, which in oxides usually puts it 0.2 to 0.7 eV under the highest, and with nitrogen can put it further. Its conduction edge passes over up to as many empty levels that are spread over fewer than ten atoms.", "run_times": ["r²SCAN and HSE06 on the channel's crystal (8 atoms): 8 s on 16 vCPUs (Intel Xeon).", "melt, quench and vibrations of the glass with PET-MAD, 6 runs (119 atoms): 2,493 to 3,565 s each on 4 vCPUs (AMD EPYC).", "r²SCAN relaxation of the glass in the DFT code, 6 runs (119 atoms): 314 to 859 s each on 16 vCPUs (AMD EPYC).", "levels of the glass in the DFT code, once with HSE06 and twice with dielectric-dependent PBE0, 6 runs (119 atoms): 268 to 503 s each on 16 vCPUs (AMD EPYC, Intel Xeon).", "melt and quench of the insulator on the channel with PET-MAD, 10 runs (288 atoms): 890 to 1,532 s each on 16 vCPUs (AMD EPYC, Intel Xeon).", "r²SCAN relaxation of the stack in the DFT code, 10 runs (384 atoms): 181 to 526 s each on 16 vCPUs (AMD EPYC, Intel Xeon)."]}